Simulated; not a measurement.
{"series": "Adatoms on Ir(111) with a quarter monolayer of O", "what_changes": "the adatom", "about": "These values are gathered from the members' own records, and the series may have further members that aren't given here. A pair of members is compared in the methods that have both. The methods disagree on it if two put it in opposite orders, each by more than any stated margin, and it's otherwise too close to tell if one is within that margin. Signs are counted likewise. A percentage is null where the mean size is within the margin. Agreement between methods doesn't show that they're right.", "quantities": [{"quantity": "adsorption energy, in eV", "methods_and_checks": ["Plane-wave PAW in the DFT code. Sites and paths were searched on a learned potential that was corrected to each member's first method, and were converged in every semilocal one, while any hybrid's values are single points. An adsorption energy is from the clean slab and the free atom, and is negative where the atom binds. Against 26 measured adsorption energies of metal atoms, nearly all on metals, r²SCAN+rVV10's median error is 26% (0.53 eV; always guessing the measured median gives 15%), and it binds too strongly in 21. That misses our mark of 10%."], "members": [{"member": "Co", "note": "Its own record lists a doubt, and the adatom is only metastable on the surface. A rearranged structure has an adsorption energy of -4.30 eV in r²SCAN+rVV10.", "r²SCAN+rVV10": -3.999, "PBEsol": -4.817, "RPBE": -3.829}, {"member": "Cu", "r²SCAN+rVV10": -3.266, "PBEsol": -3.194, "RPBE": -2.383}, {"member": "Mo", "note": "Its own record lists a doubt, and the adatom is only metastable on the surface. A rearranged structure has an adsorption energy of -8.64 eV in r²SCAN+rVV10.", "r²SCAN+rVV10": -6.64, "PBEsol": -7.633}, {"member": "Ru", "note": "Its own record lists a doubt, and the adatom is only metastable on the surface. A rearranged structure has an adsorption energy of -5.91 eV in r²SCAN+rVV10.", "r²SCAN+rVV10": -5.341, "PBEsol": -6.431, "RPBE": -5.28}, {"member": "W", "note": "Its own record lists a doubt, and the adatom is only metastable on the surface. A rearranged structure has an adsorption energy of -10.06 eV in r²SCAN+rVV10.", "r²SCAN+rVV10": -4.845, "PBEsol": -5.732, "RPBE": -4.514}, {"member": "Ir", "note": "Its own record lists a doubt, and the adatom is only metastable on the surface. A rearranged structure has an adsorption energy of -6.30 eV in r²SCAN+rVV10.", "r²SCAN+rVV10": -5.697, "PBEsol": -6.625, "RPBE": -5.217}], "agreement": {"margin": 0.02, "all methods": {"on_each_member's_sign": {"agree": 6, "disagree": 0}, "on_each_pair's_order": {"agree": 14, "disagree": 1}}, "PBEsol against r²SCAN+rVV10": {"on_each_member's_sign": {"agree": 6, "disagree": 0}, "on_each_pair's_order": {"agree": 15, "disagree": 0}, "mean_difference": -0.774, "mean_absolute_difference_as_percent_of_the_mean_size": 16.1, "mean_absolute_difference_in_changes_between_members_as_percent_of_their_mean_size": 28.4}, "RPBE against r²SCAN+rVV10": {"on_each_member's_sign": {"agree": 5, "disagree": 0}, "on_each_pair's_order": {"agree": 9, "disagree": 1}, "mean_difference": 0.385, "mean_absolute_difference_as_percent_of_the_mean_size": 8.3, "mean_absolute_difference_in_changes_between_members_as_percent_of_their_mean_size": 31.5}}}]}